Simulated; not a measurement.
{"formula": "Sr2MgCrN4", "space_group": "Pmmn", "property": "refractive index and optical absorption", "method": {"name": "r²SCAN by independent particles, moved to HSE06's gap, without excitons, local fields, phonons or spin–orbit coupling", "program": "dft", "known_error": "In our tests on 54 crystals with direct gaps over 1.2 eV, it missed the refractive index measured below the gap by 3% on average, while Abbe numbers were about a quarter too high, and absorption near the edge was often only half the measured."}, "notes": ["The onsets share the error of HSE06's gap. In our tests on eight compounds of Cr, Fe, Co or Ni without moments, HSE06's gap was always wider than the measured one, by 0.5 to 2.3 eV, about as much as it lay above plain r²SCAN's.", "Coordinates of k are in the reciprocal axes of the conventional cell.", "The remaining notes are on the crystal's structure and ground state.", "The gap in r²SCAN is typically 20 to 30% too narrow, by our tests."], "caution": "Some of these results are doubtful; see the notes after them.", "values": {"refractive_index_at_long_wavelengths": 2.45, "electronic_permittivity": 5.99, "refractive_index_at_589_nm": 2.72, "refractive_index_at_589_nm_by_polarisation": {"along a": 2.64, "along b": 2.9, "along c": 2.62}, "birefringence_at_long_wavelengths": 0.093, "birefringence_at_589_nm": 0.274, "abbe_number": null, "onset_of_direct_absorption_at_1_per_μm_eV": 2.03, "onset_above_band_gap_eV": 0.06, "onset_of_direct_absorption_at_10_per_μm_eV": 3.01, "direct_absorption_at_589_nm_per_μm": 1.8, "efficiency_of_an_ideal_solar_cell_0.5_μm_thick_by_direct_absorption_percent": 20.0}, "structure": {"origin_choice": 2, "cell": {"a": 5.724, "b": 6.939, "c": 6.045}, "sites": [["Sr", "4e", 0.25, 0.0023, 0.2391], ["Mg", "2a", 0.25, 0.25, 0.7896], ["Cr", "2b", 0.25, 0.75, 0.8058], ["N", "4e", 0.25, 0.5346, 0.6554], ["N", "4f", 0.5119, 0.25, 0.0185]], "relaxed_in": "r²SCAN", "starting_structure": "a calculated one from the Alexandria database"}, "ground_state": {"method": "r²SCAN", "program": "dft", "energy_above_hull_meV_per_atom": 49, "magnetic_order": "none"}, "notes_on_the_results": {"notes": ["Every transition is moved up by 0.78 eV, which makes the least direct gap 2.01 eV, as in HSE06. The band gap in HSE06 is 1.97 eV, and without phonons nothing is absorbed between the two.", "The transition across r²SCAN's least direct gap, at the zone-boundary point k = (0, 0, 0.5), is weak: its Kane energy 2|p|²/m is 0.23 eV, as a mean over polarisations (0.00 along a, 0.70 along b and 0.00 along c). The first transition at that point whose mean Kane energy is 1 eV or more lies 2.26 eV higher.", "Some polarisation reaches 1 per μm at 2.01 eV, and at 2.90 eV all of them do, a spread of 0.89 eV. By axis, it is first reached at 2.47 eV along a, 2.01 eV along b and 2.90 eV along c.", "Up to 9 eV, the mean ε₂, smoothed, has peaks of 5.8 at 3.4 eV, 7.0 at 5.3 eV and 5.3 at 7.8 eV.", "Light of 589 nm lies above the direct gap, so the index there is the real part of a complex one, which we haven't tested and which can change fast with the wavelength. The mean index rises by 0.1539 from 656 to 486 nm, for an Abbe number of 11.2, which doesn't count, since the crystal absorbs at or near those wavelengths.", "Sunlight (AM1.5G) offers 15.2 mA/cm² above the band gap of 1.97 eV, of which a film 500 nm thick on a mirror, with no reflection at its front, absorbs 13.0. With only the radiative loss of a perfect absorber with that gap, a film's efficiency would be 20.0%."]}, "run_times": {"this_property": ["HSE06 single point with band energies (16 atoms, 64 k-points, bands at 1 k-point): 28 s on 16 vCPUs (AMD EPYC).", "r²SCAN single point with independent-particle optics, 2 runs (16 atoms, 72 k-points): 17 s (1 k-point for the optics, 52 empty bands) and 4.9 min (81 empty bands) on 4 vCPUs (AMD EPYC).", "Together these used 28 vCPU-minutes."]}}